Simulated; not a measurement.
{"formula": "Pb2ZrTiO6", "space_group": "R3m", "property": "a dopant's or impurity's charge states, levels and formation energy", "of": {"defect": "Cr on Zr's site"}, "series": ["Guests on Zr's site in Pb2ZrTiO6 (R3m)", "Cr on Zr's site in different crystals"], "results": {"r²SCAN": {"method": {"name": "r²SCAN supercell at one k-point, searched from several starting structures in PBEsol, corrected for its size, and set against HSE06's band edges, with the energies of the states that are stable or nearly so from a larger supercell of 130 atoms", "program": "VASP 6.6.1 for the supercells and the alignment of the band edges, and our DFT code for the host's permittivities, gap in HSE06 and competing phases, with our own scripts for the search, the relaxations and the size correction", "known_error": "As it's run here, against 45 measured levels of 3d metals on a site (19 in Si or Ge), this method was 0.21 eV off on average, or 17% of the gap (101% at worst), and mostly too high, where guessing mid-gap is 24% off. Any that it didn't find in the gap (8) count as at its edge. That missed our pass mark, since it often mistook the change from one guest to another. As it's run here, 30 levels of 3d metals were 0.19 eV from measured ones on average, or 22% of their mean depth, and mostly too high. Any that it didn't find in the gap (1) count as at its edge. The tests of the method as it's run here weren't blind: the calculation, and our rules for which values count, were refined after results on those cases had been seen, though nothing was fitted to them. With earlier builds and no larger supercell, a blind test passed our mark on 28 levels of Ti to Cu, nearly all in tetrahedral semiconductors, whose depths were 0.18 eV from measured ones on average (21% of the mean depth), though both in gaps of over 3.5 eV were 0.8 eV too high. Formation energies were checked only for 8 interstitial 3d metals in Si, and were 0.43 eV (16%) from measured ones on average, and mostly too low.", "formation_energies": "They are VASP's, all lowered by 0.06 eV, which is our DFT code's difference from it on single points at a charge of −1, each with its own elements. That is because VASP's PAW files here are lighter."}, "values": {"host_band_gap_in_HSE06_eV": 3.88, "stable_charges": [2, 1, 0, -1], "further_charges_may_be_stable": true, "transition_levels": [{"charges": "+2/+1", "above_valence_band_eV": 1.18, "below_conduction_band_eV": 2.7}, {"charges": "+1/0", "above_valence_band_eV": 1.24, "below_conduction_band_eV": 2.64}, {"charges": "0/-1", "above_valence_band_eV": 1.36, "below_conduction_band_eV": 2.52}], "formation_energy_with_fermi_level_at_valence_band_top_eV": {"+2": -2.01, "+1": -0.83, "0": 0.41, "-1": 1.76}, "formation_energy_with_fermi_level_in_mid_gap_eV": null, "growth_for_these_energies": {"favours_the_defect": "most", "chemical_potentials_from_elements_at_0_K_eV": {"Cr": -3.9, "Zr": -8.27}, "in_equilibrium_with": ["the phases into which the crystal would decompose, in its place", "solid PbO from the Materials Project", "solid Pb₂CrO₅ from the Materials Project", "solid Cr₂O₃ from the Materials Project", "solid ZrO₂ from the Materials Project"]}, "unpaired_electrons": {"+2": 0, "+1": 1, "0": 2, "-1": 3}, "capture_of_a_carrier": {"charge_before": 0, "captures": "electron", "zero_phonon_line_eV": 2.52, "relaxation_energy_eV": 1.1, "mean_phonon_energy_meV": 69, "huang_rhys_factor": null, "classical_barrier_to_nonradiative_capture_eV": 0.46, "emission_peak_if_radiative_eV": 1.43, "emission_width_at_300_K_eV": 0.69}}, "bader_charges": {"method": "Bader's partition of r²SCAN's density in our DFT code, on VASP's structures and spins, in units of e. They are usually much smaller than formal charges.", "by_the_cell's_charge": {"+2": {"guest": 2.23, "atom_that_it_replaces": 2.64, "nearest_neighbours": [{"element": "O", "count": 4, "mean_charge": -0.99, "in_the_perfect_crystal": -1.3}]}, "+1": {"guest": 2.15, "atom_that_it_replaces": 2.64, "nearest_neighbours": [{"element": "O", "count": 4, "mean_charge": -1.1, "in_the_perfect_crystal": -1.3}]}, "0": {"guest": 2.04, "atom_that_it_replaces": 2.64, "nearest_neighbours": [{"element": "O", "count": 6, "mean_charge": -1.22, "in_the_perfect_crystal": -1.3}]}, "−1": {"guest": 1.84, "atom_that_it_replaces": 2.64, "nearest_neighbours": [{"element": "O", "count": 6, "mean_charge": -1.27, "in_the_perfect_crystal": -1.3}]}}}, "second_code": {"method": "Our DFT code repeated the stable states in r²SCAN as single points on VASP's structures and spins, with its own PAW files and its own energies of the elements. It then searched each for a lower electronic state, with the spin free and the atoms held. The structures, the band edges, any change in a larger supercell and any hydrogen-like estimate are taken from the first calculation, so those aren't checked.", "levels_above_valence_band": {"(+2/+1)": {"VASP_eV": 1.18, "dft_eV": 1.18, "difference_as_percent_of_the_gap": 0.1}, "(+1/0)": {"VASP_eV": 1.24, "dft_eV": 1.26, "difference_as_percent_of_the_gap": 0.6}, "(0/−1)": {"VASP_eV": 1.36, "dft_eV": 1.35, "difference_as_percent_of_the_gap": -0.1}}, "search_by_charge": {"+2": "It found no state more than 0.05 eV lower.", "+1": "It found no state more than 0.05 eV lower.", "0": "It found no state more than 0.05 eV lower.", "−1": "It found no state more than 0.05 eV lower."}}, "g0w0": {"method": "Our DFT code ran G₀W₀ from r²SCAN, without spin–orbit coupling, on the host's own cell, with a k-mesh of 4×4×4, and on the defect's closed shells, with the supercell's 60 sites and one k-point. A closed shell's quasiparticle gives the level with the atoms held, and our own code corrects that for the cell's size, taking its charge as a point. VASP's energy of the relaxation that follows is added where an electron leaves, and subtracted where one arrives. A level that takes several electrons at once is the mean of its steps. These levels weren't converged in the cell's size or checked against measurements, and a d or f level can depend strongly on the functional from which G₀W₀ starts.", "host's_gap_eV": 4.11, "levels": {"(+2/+1)": {"r²SCAN's_level_as_percent_of_HSE06's_gap": 30, "G₀W₀'s_level_above_its_valence_band_eV": 1.26, "as_percent_of_its_gap": 31, "steps": [{"from_charge": 2, "to_charge": 1, "G₀W₀'s_level_with_the_atoms_held_eV": 2.07, "r²SCAN's_relaxation_energy_eV": 0.87, "change_in_a_larger_supercell_eV": 0.06}]}}}}, "HSE06": {"method": {"name": "HSE06 supercell at one k-point, with the atoms relaxed from where r²SCAN left them after a search in PBEsol, and also from where the other hybrid did, and corrected for its size, with r²SCAN's changes of energy in a larger supercell of 130 atoms", "program": "Our DFT code, after the semilocal runs in VASP 6.6.1, with our own scripts for the search, the relaxations and the size correction", "known_error": "As it's run here, against 45 measured levels of 3d metals on a site (19 in Si or Ge), this method was 0.18 eV off on average, or 16% of the gap (101% at worst), where guessing mid-gap is 24% off. Any that it didn't find in the gap (7) count as at its edge. That missed our pass mark, since it often mistook the change from one guest to another. As it's run here, 30 levels of 3d metals were 0.18 eV from measured ones on average, or 21% of their mean depth. Any that it didn't find in the gap (5) count as at its edge. The tests of the method as it's run here weren't blind: the calculation, and our rules for which values count, were refined after results on those cases had been seen, though nothing was fitted to them."}, "values": {"host_band_gap_eV": 3.92, "stable_charges": [2, 1, 0, -1], "further_charges_may_be_stable": true, "transition_levels": [{"charges": "+2/+1", "above_valence_band_eV": 0.76, "below_conduction_band_eV": 3.16}, {"charges": "+1/0", "above_valence_band_eV": 0.9, "below_conduction_band_eV": 3.02}, {"charges": "0/-1", "above_valence_band_eV": 0.98, "below_conduction_band_eV": 2.94}], "capture_of_a_carrier": {"charge_before": 0, "captures": "electron", "zero_phonon_line_eV": 2.94, "relaxation_energy_eV": 1.29, "mean_phonon_energy_meV": 74, "huang_rhys_factor": null, "classical_barrier_to_nonradiative_capture_eV": 0.53, "emission_peak_if_radiative_eV": 1.65, "emission_width_at_300_K_eV": 0.77}}}, "DD-RSH-CAM": {"method": {"name": "DD-RSH-CAM supercell at one k-point, with the atoms relaxed from where r²SCAN left them after a search in PBEsol, and also from where the other hybrid did, and corrected for its size, with r²SCAN's changes of energy in a larger supercell of 130 atoms", "program": "Our DFT code, after the semilocal runs in VASP 6.6.1, with our own scripts for the search, the relaxations and the size correction", "known_error": "As it's run here, against 42 measured levels of 3d metals on a site (19 in Si or Ge), this method was 0.23 eV off on average, or 19% of the gap (89% at worst), where guessing mid-gap is 24% off. Any that it didn't find in the gap (7) count as at its edge. That missed our pass mark, since it often mistook the change from one guest to another. It gave no value for 3 more. As it's run here, 27 levels of 3d metals were 0.44 eV from measured ones on average, or 51% of their mean depth. We count that as a miss. Any that it didn't find in the gap (7) count as at its edge. It gave no value for 3 more, which may be the harder ones. The tests of the method as it's run here weren't blind: the calculation, and our rules for which values count, were refined after results on those cases had been seen, though nothing was fitted to them."}, "values": {"host_band_gap_eV": 4.42, "stable_charges": [2, 1, 0, -1], "further_charges_may_be_stable": true, "transition_levels": [{"charges": "+2/+1", "above_valence_band_eV": 0.38, "below_conduction_band_eV": 4.04}, {"charges": "+1/0", "above_valence_band_eV": 0.45, "below_conduction_band_eV": 3.97}, {"charges": "0/-1", "above_valence_band_eV": 0.56, "below_conduction_band_eV": 3.86}], "capture_of_a_carrier": {"charge_before": 0, "captures": "electron", "zero_phonon_line_eV": 3.86, "relaxation_energy_eV": 1.46, "mean_phonon_energy_meV": 78, "huang_rhys_factor": null, "classical_barrier_to_nonradiative_capture_eV": 0.98, "emission_peak_if_radiative_eV": 2.4, "emission_width_at_300_K_eV": 0.84}}}}, "explaining_quantities": {"about": "These are for the first supercell, and the charges that came out stable, except those whose energy is only an estimate. Each functional relaxes from the last one's structure, and stops once it's predicted to gain under 8 meV more (16 in r²SCAN, after its first step), so distances may be a few hundredths of an Å off its own minimum, or still the last one's. One k-point can split bonds that should be equal, by as much as 6% for a soft centre in a narrow gap, and so a splitting of that size doesn't show a real distortion. A guest's move off its site may be false too. Orbitals are Kohn–Sham ones at the supercell's one k-point, which misses the band edges, and count from that functional's own valence-band top with no correction for the cell's charge, so they aren't transition levels. The nearest atoms needn't all be bonded.", "host_band_edges_on_r²SCAN's_structure_with_the_mean_potentials_aligned": {"r²SCAN": {"valence_band_top_eV": 0.0, "conduction_band_bottom_eV": 2.99}, "HSE06": {"valence_band_top_eV": -0.43, "conduction_band_bottom_eV": 3.45}}, "host_static_permittivity_in_r²SCAN_principal_values": [30.0, 177.4, 177.4], "r²SCAN": {"moments_and_shares": "within VASP's atomic spheres", "nearest_atoms_of_the_replaced_atom_Å": {"O": [2.02, 2.02, 2.02, 2.19, 2.19, 2.2]}, "by_charge": {"+2": {"nearest_atoms_Å": {"O": [1.66, 1.67, 1.72, 1.79, 2.3, 2.31]}, "guest_off_its_site_Å": 0.19, "largest_move_of_a_host_atom_Å": 0.46, "the_cell's_moment_μB": 0, "highest_filled_orbital": {"eV": -0.18, "percent_on_the_guest": 0}, "lowest_empty_orbital": {"eV": 1.2, "percent_on_the_guest": 68}}, "+1": {"nearest_atoms_Å": {"O": [1.8, 1.8, 1.99, 2.0, 2.44]}, "guest_off_its_site_Å": 0.25, "largest_move_of_a_host_atom_Å": 0.45, "the_cell's_moment_μB": 1, "moment_on_the_guest_μB": 1.02, "highest_filled_orbital": {"eV": 0.34, "percent_on_the_guest": 55}, "lowest_empty_orbital": {"eV": 1.41, "percent_on_the_guest": 67}}, "0": {"nearest_atoms_Å": {"O": [1.78, 1.79, 1.95, 2.05, 2.07, 2.15]}, "guest_off_its_site_Å": 0.1, "largest_move_of_a_host_atom_Å": 0.35, "the_cell's_moment_μB": 2, "moment_on_the_guest_μB": 1.85, "highest_filled_orbital": {"eV": 0.57, "percent_on_the_guest": 58}, "lowest_empty_orbital": {"eV": 1.47, "percent_on_the_guest": 70}}, "-1": {"nearest_atoms_Å": {"O": [1.96, 1.98, 1.98, 2.04, 2.06, 2.06]}, "guest_off_its_site_Å": 0.17, "largest_move_of_a_host_atom_Å": 0.44, "the_cell's_moment_μB": 3, "moment_on_the_guest_μB": 2.59, "highest_filled_orbital": {"eV": 0.79, "percent_on_the_guest": 70}, "lowest_empty_orbital": {"eV": 3.12, "percent_on_the_guest": 1}}}}, "HSE06": {"moments_and_shares": "Hirshfeld's and Voronoi's, in our DFT code", "nearest_atoms_of_the_replaced_atom_Å": {"O": [2.0, 2.01, 2.01, 2.21, 2.21, 2.22]}, "by_charge": {"+2": {"nearest_atoms_Å": {"O": [1.68, 1.73, 2.46, 2.46]}, "guest_off_its_site_Å": 0.27, "largest_move_of_a_host_atom_Å": 0.54, "the_cell's_moment_μB": 0, "highest_filled_orbital": {"eV": -0.17, "percent_on_the_guest": 0}, "lowest_empty_orbital": {"eV": 2.22, "percent_on_the_guest": 60}}, "+1": {"nearest_atoms_Å": {"O": [1.59, 1.77, 1.78, 2.0, 2.01, 2.48]}, "guest_off_its_site_Å": 0.25, "largest_move_of_a_host_atom_Å": 0.45, "the_cell's_moment_μB": 1, "moment_on_the_guest_μB": 1.02, "highest_filled_orbital": {"eV": -0.15, "percent_on_the_guest": 6}, "lowest_empty_orbital": {"eV": 2.49, "percent_on_the_guest": 60}}, "0": {"nearest_atoms_Å": {"O": [1.75, 1.77, 1.93, 2.07, 2.1, 2.18]}, "guest_off_its_site_Å": 0.11, "largest_move_of_a_host_atom_Å": 0.35, "the_cell's_moment_μB": 2, "moment_on_the_guest_μB": 1.91, "highest_filled_orbital": {"eV": 0.04, "percent_on_the_guest": 16}, "lowest_empty_orbital": {"eV": 2.55, "percent_on_the_guest": 64}}, "-1": {"nearest_atoms_Å": {"O": [1.95, 1.97, 1.97, 2.06, 2.08, 2.08]}, "guest_off_its_site_Å": 0.19, "largest_move_of_a_host_atom_Å": 0.45, "the_cell's_moment_μB": 3, "moment_on_the_guest_μB": 2.73, "highest_filled_orbital": {"eV": 0.09, "percent_on_the_guest": 25}, "lowest_empty_orbital": {"eV": 4.11, "percent_on_the_guest": 3}}}}, "DD-RSH-CAM": {"moments_and_shares": "Hirshfeld's and Voronoi's, in our DFT code", "nearest_atoms_of_the_replaced_atom_Å": {"O": [2.0, 2.0, 2.01, 2.22, 2.22, 2.23]}, "by_charge": {"+2": {"nearest_atoms_Å": {"O": [1.65, 2.71, 2.74]}, "guest_off_its_site_Å": 0.44, "largest_move_of_a_host_atom_Å": 0.62, "the_cell's_moment_μB": 0, "highest_filled_orbital": {"eV": -0.17, "percent_on_the_guest": 0}, "lowest_empty_orbital": {"eV": 2.92, "percent_on_the_guest": 60}}, "+1": {"nearest_atoms_Å": {"O": [1.58, 1.77, 1.77, 1.99, 2.0, 2.52]}, "guest_off_its_site_Å": 0.28, "largest_move_of_a_host_atom_Å": 0.49, "the_cell's_moment_μB": 1, "moment_on_the_guest_μB": 1.21, "highest_filled_orbital": {"eV": -0.14, "percent_on_the_guest": 0}, "lowest_empty_orbital": {"eV": 2.94, "percent_on_the_guest": 58}}, "0": {"nearest_atoms_Å": {"O": [1.74, 1.76, 1.92, 2.07, 2.11, 2.19]}, "guest_off_its_site_Å": 0.13, "largest_move_of_a_host_atom_Å": 0.37, "the_cell's_moment_μB": 2, "moment_on_the_guest_μB": 2.0, "highest_filled_orbital": {"eV": -0.08, "percent_on_the_guest": 2}, "lowest_empty_orbital": {"eV": 3.15, "percent_on_the_guest": 64}}, "-1": {"nearest_atoms_Å": {"O": [1.95, 1.97, 1.98, 2.07, 2.09, 2.09]}, "guest_off_its_site_Å": 0.2, "largest_move_of_a_host_atom_Å": 0.46, "the_cell's_moment_μB": 3, "moment_on_the_guest_μB": 2.79, "highest_filled_orbital": {"eV": -0.08, "percent_on_the_guest": 2}, "lowest_empty_orbital": {"eV": 4.79, "percent_on_the_guest": 2}}}}}, "structure": {"host": {"relaxed_in": "r²SCAN", "relaxed_by": "our DFT code", "cell": {"a": 5.734, "c": 14.243}, "sites": [["Pb", "3a", 0, 0, 0], ["Pb", "3a", 0, 0, 0.4975], ["Zr", "3a", 0, 0, 0.7297], ["Ti", "3a", 0, 0, 0.2297], ["O", "9b", 0.1667, 0.8333, 0.2936], ["O", "9b", 0.1768, 0.8232, 0.7988]], "starting_structure": "a calculated one from the Materials Project"}, "defect_in_r²SCAN": {"supercell_vectors_Å": [[5.734, -6.621, -4.748], [-2.867, 8.276, -4.748], [5.734, 6.621, 4.748]], "the_16_nearest_atoms_from_the_guest_by_charge_Å": {"+2": [["O", 1.31, -0.59, 0.83], ["O", -1.3, -0.64, 0.83], ["O", -0.03, 1.59, 0.64], ["O", 0.01, -1.19, -1.34], ["O", 1.44, 1.03, -1.47], ["O", -1.48, 0.99, -1.47], ["Pb", 0.02, 0.16, -3.33], ["Pb", -2.86, -1.39, -1.03], ["Pb", 2.85, -1.5, -1.05], ["Pb", 0.01, 3.28, -1.05], ["Pb", 0.01, -3.25, 1.38], ["Pb", 2.78, 1.78, 1.34], ["Pb", -2.81, 1.85, 1.34], ["Pb", 0.01, 0.2, 3.75], ["Ti", 2.94, -1.54, 2.35], ["Ti", -2.96, -1.52, 2.37]], "+1": [["O", 1.19, -0.69, 0.87], ["O", -0.26, 1.6, 0.79], ["O", -1.48, -0.62, 0.81], ["O", -0.25, -1.42, -1.37], ["O", 1.13, 0.92, -1.37], ["O", -1.72, 0.95, -1.45], ["Pb", -2.79, -1.45, -0.98], ["Pb", -0.13, 0.04, -3.29], ["Pb", -0.13, 3.2, -0.96], ["Pb", -2.71, 1.58, 1.29], ["Pb", 2.87, -1.62, -1.01], ["Pb", -0.31, -3.22, 1.42], ["Pb", 2.82, 1.78, 1.41], ["Pb", -0.29, 0.04, 3.79], ["Ti", 2.66, 1.71, -2.34], ["Ti", 2.73, -1.59, 2.41]], "0": [["O", 1.26, -0.85, 0.92], ["O", -0.16, 1.55, 0.89], ["O", -1.45, -0.82, 1.0], ["O", -0.13, -1.55, -1.34], ["O", 1.38, 0.83, -1.31], ["O", -1.49, 0.79, -1.34], ["Pb", -0.09, -0.04, -3.24], ["Pb", -2.74, -1.5, -0.86], ["Pb", -0.05, -2.97, 1.43], ["Pb", -0.03, 3.19, -0.84], ["Pb", 2.81, -1.55, -0.85], ["Pb", -2.63, 1.52, 1.41], ["Pb", 2.87, 1.67, 1.49], ["Pb", 0.01, 0.08, 3.85], ["Ti", 2.78, 1.62, -2.29], ["Ti", 0.01, -3.28, -2.3]], "-1": [["O", 0.0, 1.63, 1.08], ["O", -1.42, -0.83, 1.09], ["O", 1.43, -0.83, 1.09], ["O", 0.0, -1.62, -1.25], ["O", -1.44, 0.81, -1.22], ["O", 1.45, 0.84, -1.21], ["Pb", -0.03, -0.19, -3.19], ["Pb", -0.01, -2.88, 1.46], ["Pb", -2.76, -1.52, -0.75], ["Pb", -0.02, 3.16, -0.73], ["Pb", 2.51, 1.46, 1.48], ["Pb", 2.76, -1.61, -0.76], ["Pb", -2.54, 1.5, 1.51], ["Ti", 2.84, 1.62, -2.22], ["Ti", -2.83, 1.7, -2.19], ["Pb", 0.02, 0.08, 3.97]]}}}, "notes": {"on all the methods": ["Charges from +2 to −1 were calculated, in a supercell of 60 atoms whose images lie 10.0 Å apart. There, at one mean-value k-point, away from Γ, VASP relaxed 92 defect structures with PBEsol, and then, with r²SCAN, the best at each charge that the defect held. A relaxation stops, often at its first step in the second functional, once it is predicted to gain under 4 meV more in the first or 8 meV in the second (16 after its first step), and that gain is counted. One that runs out of steps may have up to 50 meV left. The size correction (after Kumagai and Oba) uses a static permittivity of 30 to 177 by axis. Of the structures in PBEsol, 40 began from random distortions, at charges of +2, +1, 0 and −1, and one of these came to no usable end. Where PBEsol left other forms near the best there, the lowest few were relaxed in r²SCAN too. Next, four in PBEsol began from the best structure of a nearby charge. Last, at +1, twelve in PBEsol began with two of the host's O atoms joined. That stage found no clearly lower state that is counted. Since the first supercell's size can decide between close structures, two more of them, at charges of +2 and +1, were relaxed in r²SCAN in a larger one too. No clearly lower state came of that.", "Only the nearest neighbours are listed, so longer bonds may be left out.", "Every value leaves out spin–orbit coupling, which in r²SCAN narrows the host's gap by 0.03 eV (1%).", "The host was relaxed with its symmetry kept. On a coarser k-mesh that both codes took, VASP's gap with the supercell's PAW files differs from our DFT code's in HSE06 by −0.056 eV (−1.4%), and in DD-RSH-CAM by +0.013 eV (+0.3%). The conduction-band bottom is set by our DFT code's gap, so depths below it from VASP's cells would change by as much against VASP's own.", "DD-RSH-CAM's share of exact exchange comes from the electronic permittivity in r²SCAN, and wasn't made self-consistent. Fitted to the screening in the random-phase approximation on r²SCAN's bands, its inverse range is 1.40 Å⁻¹.", "The search can still miss a lower structure. In 91 settled defects of a random sample, twelve further random starting structures at each charge that they held lowered the least energy at some Fermi level by over 0.1 eV in 11, in r²SCAN's first supercell. The median of those falls was 0.4 eV (17% of the gap), and the largest 1.9 eV. Counting unstable charges too, 27 of 424 states fell by over 0.1 eV. This record's values include no such further random structures.", "To scale any error here, 0.1 eV is 2.6% of this crystal's gap in HSE06. The tests and other runs of ours that the methods' notes cite mostly used earlier builds of the programs."], "on r²SCAN": ["Aligned by the mean electrostatic potential, HSE06's valence-band top lies 0.43 eV below r²SCAN's, and its conduction-band bottom 0.46 eV above r²SCAN's, whose gap is 2.99 eV with the supercell's settings. Unless it is said below, a deep level stays put while those edges move, so its depth changes by that edge's shift.", "With r²SCAN, VASP also relaxed the states that are stable or nearly so in a larger supercell, of 130 atoms whose images lie 12.8 Å apart, and corrected them likewise. That changed their energies by 0.00 eV at +2, +0.06 eV at +1, −0.04 eV at 0 and −0.14 eV at −1. The results include those changes, while the structures and the relaxation that follows a capture are the first cell's. Any other charge takes the change of the nearest one that was repeated. Counting from the valence-band top, the first cell alone gave (+2/+1) at 1.12 eV; (+1/0) at 1.33 eV; (0/−1) at 1.45 eV. A still larger cell might move the formation energy by up to as much again, either way.", "At a charge of +2, it has 6 O at 1.66 to 2.31 Å, where Zr had 6 O at 2.01 to 2.21 Å. At a charge of 0, with two unpaired electrons and 91% of the atoms' spin on one Cr, it has 6 O at 1.78 to 2.15 Å, where Zr had 6 O at 2.01 to 2.21 Å. At a charge of −1, with three unpaired electrons and 96% of the atoms' spin on one Cr, it has 6 O at 1.96 to 2.06 Å, where Zr had 6 O at 2.01 to 2.21 Å.", "These energies put the crystal 31 meV per atom above its competing phases of other formulas, so it is taken as level with them, which narrows the chemical potentials' range or fixes them.", "At a charge of 0 the defect can capture an electron from the conduction-band bottom, which frees 2.52 eV. The atoms then move, by 7.4 amu^½ Å in mass-weighted distance, and give 1.10 eV to phonons, so the emission peaks at 1.43 eV. Of that relaxation, 0.32 eV is the correction for the cell's size, mostly for the ions' polarisation beyond it. The motion and its forces are only those within the cell. By the forces that set off that motion, the phonons' mean energy is 69 meV. That makes the band 0.65 eV wide at half its height in the cold, and 0.69 eV at 300 K. The two states' parabolas cross 0.46 eV up, which is the classical barrier to capture without light. Any error in HSE06's gap passes into these energies. Stiff modes rule the phonons' mean energy, and far softer ones the atoms' motion, so that Huang–Rhys factor can't be trusted. This isn't the light of a transition within Cr's own d or f shells, which wasn't calculated. The electron is taken from its band's edge, though by this method it first traps itself in this crystal, by 0.39 eV, which would lower the zero-phonon line by as much. In our tests of an earlier version of this method in GaN, emission peaks were 0.15 to 0.9 eV too low, or 4 to 26% of its gap.", "Where Cr has a partly filled d or f shell, its levels are less sure, since r²SCAN misplaces such a shell. The search stops at a charge of −1, though the defect may have room for more electrons. So a level may be missing, and the formation energy too high where the Fermi level is high. Runs beyond it were made, but some didn't settle or moved atoms too far out for this cell.", "These numbers aren't settled, and are only for information. In mid-gap the formation energy came out at −0.18 eV.", "O₂ is taken as no richer than at 1000 K and 1 bar, and all else is at 0 K. With the Fermi level less than 1.01 eV above the valence-band top, or less than 2.12 eV below the conduction-band bottom, its energy is below zero, so it would form until it had pushed the Fermi level back.", "The charges +1 and 0 are stable by 0.06 eV at most, which is within this method's error, so they may not all be stable. In such a compound of Pb and Ti, HSE06's gap may be too wide as well as too narrow, and the levels' depths err with it. The edges' error also passes into the formation energies of charged states, and of those with a shallow or localised carrier.", "The chemical potentials rest on energies at 0 K in r²SCAN, by our DFT code, of the elements, the host and any competing phases, each relaxed within its symmetry and searched for lower magnetic states in small cells. Those phases were picked from lists of known and predicted crystals by earlier calculations and learned potentials' estimates, so one may have been missed. Unmeasured cells that seem to be only the host with a little of the guest weren't counted."], "on HSE06": ["Our DFT code then relaxed the perfect cell and five of the defect's structures in HSE06, on the same lattice. The perfect cell's atoms moved by up to 0.04 Å, which gained 0.07 eV, and the defect's structures were given the same moves beforehand. The valence-band top and the gap of 3.92 eV are HSE06's by our DFT code for the crystal's own cell, whose atoms were relaxed likewise, but on a k-mesh and with its symmetry kept. That widened the gap by 0.04 eV.", "At each structure's end our DFT code searched for a lower electronic state, with the net spin free. The atoms were held in that search, so it can miss a state that is lower only once they have moved. For the states that count it found none more than 0.03 eV lower.", "At a charge of +2 the defect was also relaxed from the structure and spin that it has in DD-RSH-CAM, which gave no clearly lower state that it holds tightly.", "With r²SCAN, VASP also relaxed the states that are stable or nearly so in a larger supercell, of 130 atoms whose images lie 12.8 Å apart, and corrected them likewise. That changed their energies by 0.00 eV at +2, +0.06 eV at +1, −0.04 eV at 0 and −0.14 eV at −1. HSE06 wasn't run in that cell, and its energies at those charges are given the same changes. Any other charge takes the change of the nearest one that was repeated.", "As the Fermi level rises through the gap, the defect's charge goes from +2 to +1, then 0, then −1. (+2/+1) lies 0.76 eV above the valence-band top and 3.16 eV below the conduction-band bottom. (+1/0) lies 0.90 eV above the valence-band top and 3.02 eV below the conduction-band bottom. (0/−1) lies 0.98 eV above the valence-band top and 2.94 eV below the conduction-band bottom.", "Counting from the valence-band top, the study from r²SCAN's energies, in HSE06's gap of 3.88 eV on r²SCAN's structure, has (+2/+1) at 1.18 eV; (+1/0) at 1.24 eV; (0/−1) at 1.36 eV.", "At a charge of +1, with one unpaired electron and 83% of the atoms' spin on one Cr, it has 5 O at 1.59 to 2.01 Å, where Zr had 6 O at 2.00 to 2.23 Å (of which 1 O is now 2.48 Å away). At a charge of 0, with two unpaired electrons and 92% of the atoms' spin on one Cr, it has 6 O at 1.75 to 2.18 Å, where Zr had 6 O at 2.00 to 2.23 Å. At a charge of −1, with three unpaired electrons and 91% of the atoms' spin on one Cr, it has 6 O at 1.95 to 2.08 Å, where Zr had 6 O at 2.00 to 2.23 Å.", "The defect's own relaxation in HSE06 gained 0.15 eV at +2, 0.06 eV at +1, 0.03 eV at 0 and 0.02 eV at −1.", "At a charge of 0 the defect can capture an electron from the conduction-band bottom, which frees 2.94 eV. The atoms then move, by 7.5 amu^½ Å in mass-weighted distance, and give 1.29 eV to phonons, so the emission peaks at 1.65 eV. Of that relaxation, 0.35 eV is the correction for the cell's size, mostly for the ions' polarisation beyond it. The motion and its forces are only those within the cell. By the forces that set off that motion, the phonons' mean energy is 74 meV. That makes the band 0.73 eV wide at half its height in the cold, and 0.77 eV at 300 K. The two states' parabolas cross 0.53 eV up, which is the classical barrier to capture without light. Any error in HSE06's gap passes into these energies. Stiff modes rule the phonons' mean energy, and far softer ones the atoms' motion, so that Huang–Rhys factor can't be trusted. This isn't the light of a transition within Cr's own d or f shells, which wasn't calculated. This hybrid's light, as it's calculated here, wasn't checked against measurement.", "Where Cr has a partly filled d or f shell, its levels are less sure, since its starting structures and spins come from semilocal functionals, and a hybrid too can misplace such a shell. The search stops at a charge of −1, though the defect may have room for more electrons. So a level may be missing where the Fermi level is high. Runs beyond it were made, but some didn't settle or moved atoms too far out for this cell.", "The charges +1 and 0 are stable by 0.07 eV at most, which is within this method's error, so they may not all be stable. In such a compound of Pb and Ti, HSE06's gap may be too wide as well as too narrow, and the levels' depths err with it."], "on DD-RSH-CAM": ["Our DFT code then relaxed the perfect cell and five of the defect's structures in DD-RSH-CAM, on the same lattice. The perfect cell's atoms moved by up to 0.06 Å, which gained 0.17 eV, and the defect's structures were given the same moves beforehand. The valence-band top and the gap of 4.42 eV are DD-RSH-CAM's by our DFT code for the crystal's own cell, whose atoms were relaxed likewise, but on a k-mesh and with its symmetry kept. That widened the gap by 0.05 eV. DD-RSH-CAM's share of exact exchange falls from 100% at short range to 16% at long range, which is the inverse of the crystal's electronic permittivity, and is half way between at 0.3 Å. Where a band edge is made of d levels whose shell isn't full, DD-RSH-CAM's gap can be far too wide: by 1 to 3 eV in the monoxides from MnO to NiO (Liu et al., 2020, J. Phys.: Condens. Matter 32, 015502). In our tests it is 0.7 eV too wide in TiO₂, whose shell is empty, and in LiCoO₂, whose cobalt has no moment, it is 6.5 eV where HSE06 gives 4.2.", "At each structure's end our DFT code searched for a lower electronic state, with the net spin free. The atoms were held in that search, so it can miss a state that is lower only once they have moved. For the states that count it found none more than 0.03 eV lower.", "At a charge of +2 the defect was also relaxed from the structure and spin that it has in HSE06, which gave no clearly lower state that it holds tightly.", "With r²SCAN, VASP also relaxed the states that are stable or nearly so in a larger supercell, of 130 atoms whose images lie 12.8 Å apart, and corrected them likewise. That changed their energies by 0.00 eV at +2, +0.06 eV at +1, −0.04 eV at 0 and −0.14 eV at −1. DD-RSH-CAM wasn't run in that cell, and its energies at those charges are given the same changes. Any other charge takes the change of the nearest one that was repeated.", "As the Fermi level rises through the gap, the defect's charge goes from +2 to +1, then 0, then −1. (+2/+1) lies 0.38 eV above the valence-band top and 4.04 eV below the conduction-band bottom. (+1/0) lies 0.45 eV above the valence-band top and 3.97 eV below the conduction-band bottom. (0/−1) lies 0.56 eV above the valence-band top and 3.86 eV below the conduction-band bottom.", "Counting from the valence-band top, the study from r²SCAN's energies, in HSE06's gap of 3.9 eV, has (+2/+1) at 1.18 eV; (+1/0) at 1.24 eV; (0/−1) at 1.36 eV. That puts (+2/+1) 2.70 eV, (+1/0) 2.64 eV and (0/−1) 2.52 eV below HSE06's conduction-band bottom.", "At a charge of +2, it has 4 O at 1.60 to 1.65 Å, where Zr had 6 O at 1.99 to 2.24 Å (of which 2 O are now 2.71 to 2.74 Å away), and lies 0.4 Å off the site. At a charge of +1, with one unpaired electron and 81% of the atoms' spin on one Cr, it has 5 O at 1.58 to 2.00 Å, where Zr had 6 O at 1.99 to 2.24 Å (of which 1 O is now 2.52 Å away), and lies 0.3 Å off the site. At a charge of 0, with two unpaired electrons and 91% of the atoms' spin on one Cr, it has 6 O at 1.74 to 2.19 Å, where Zr had 6 O at 1.99 to 2.24 Å. At a charge of −1, with three unpaired electrons and 93% of the atoms' spin on one Cr, it has 6 O at 1.95 to 2.09 Å, where Zr had 6 O at 1.99 to 2.24 Å.", "The defect's own relaxation in DD-RSH-CAM gained 0.44 eV at +2, 0.14 eV at +1, 0.06 eV at 0 and 0.04 eV at −1.", "At a charge of 0 the defect can capture an electron from the conduction-band bottom, which frees 3.86 eV. The atoms then move, by 7.4 amu^½ Å in mass-weighted distance, and give 1.46 eV to phonons, so the emission peaks at 2.40 eV. Of that relaxation, 0.36 eV is the correction for the cell's size, mostly for the ions' polarisation beyond it. The motion and its forces are only those within the cell. By the forces that set off that motion, the phonons' mean energy is 78 meV. That makes the band 0.80 eV wide at half its height in the cold, and 0.84 eV at 300 K. The two states' parabolas cross 0.98 eV up, which is the classical barrier to capture without light. Any error in DD-RSH-CAM's gap passes into these energies. Stiff modes rule the phonons' mean energy, and far softer ones the atoms' motion, so that Huang–Rhys factor can't be trusted. This isn't the light of a transition within Cr's own d or f shells, which wasn't calculated. This hybrid's light, as it's calculated here, wasn't checked against measurement.", "Where Cr has a partly filled d or f shell, its levels are less sure, since its starting structures and spins come from semilocal functionals, and a hybrid too can misplace such a shell. The search stops at a charge of −1, though the defect may have room for more electrons. So a level may be missing where the Fermi level is high. Runs beyond it were made, but some didn't settle or moved atoms too far out for this cell.", "The charges +1 and 0 are stable by 0.06 eV at most, which is within this method's error, so they may not all be stable."]}, "run_times": ["HSE06 single point, with a search for lower states, in our DFT code, 2 runs (60 atoms): 232 to 380 s each on 8 vCPUs (AMD EPYC).", "HSE06 relaxation, with a search for lower states, in our DFT code, 6 runs (60 atoms): 218 to 1,914 s each on 8 vCPUs (AMD EPYC, Intel Xeon).", "HSE06 band edges of the host in our DFT code (10 atoms): 26 s on 16 vCPUs (AMD EPYC).", "HSE06 relaxation of the host's own cell in our DFT code (10 atoms): 149 s on 8 vCPUs (Intel Xeon).", "HSE06 band edges of the host in our DFT code (10 atoms): 80 s on 8 vCPUs (Intel Xeon).", "DD-RSH-CAM single point, with a search for lower states, in our DFT code, 2 runs (60 atoms): 562 to 643 s each on 8 vCPUs (AMD EPYC, Intel Xeon).", "DD-RSH-CAM relaxation, with a search for lower states, in our DFT code, 7 runs (60 atoms): 348 to 4,515 s each on 8 vCPUs (AMD EPYC, Intel Xeon).", "DD-RSH-CAM band edges of the host in our DFT code (10 atoms): 46 s on 16 vCPUs (AMD EPYC).", "DD-RSH-CAM relaxation of the host's own cell in our DFT code (10 atoms): 126 s on 8 vCPUs (AMD EPYC).", "DD-RSH-CAM band edges of the host in our DFT code (10 atoms): 94 s on 8 vCPUs (AMD EPYC).", "HSE06 single point of a reference in our DFT code, 2 runs (2 atoms): 29 to 41 s each on 8 vCPUs (AMD EPYC).", "r²SCAN single point, with a search for lower states, in our DFT code, 5 runs (60 atoms): 42 to 200 s each on 8 vCPUs (AMD EPYC, Intel Xeon).", "r²SCAN single point of a reference in our DFT code, 2 runs (2 atoms): 8 s each on 8 vCPUs (AMD EPYC).", "G₀W₀ of the host in our DFT code (10 atoms): 34 s on 16 vCPUs (Intel Xeon).", "G₀W₀ of a doped supercell in our DFT code (60 atoms): 81 s on 16 vCPUs (Intel Xeon)."]}